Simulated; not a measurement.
{"formula": "MoFeSi", "space_group": "F-43m", "property": "band gap", "method": {"name": "HSE06, without phonons or spin–orbit coupling, but for the values that name the coupling", "program": "dft", "known_error": "In our tests on eight compounds of Cr, Fe, Co or Ni without moments, HSE06's gap was always wider than the measured one, by 0.5 to 2.3 eV, about as much as it lay above plain r²SCAN's."}, "notes": ["The change that spin–orbit coupling makes to the gap is from HSE06 made self-consistent with it.", "The remaining notes are on the crystal's structure and ground state.", "r²SCAN puts the magnetic metals Cr, Fe and Co too low in energy beside many of their compounds, so one that has been made can seem unstable, most of all where that element is among its competing phases."], "caution": "The crystal's structure or ground state is in some doubt; see the notes after the results.", "structure": {"cell": {"a": 5.502}, "sites": [["Mo", "4a", 0, 0, 0], ["Fe", "4c", 0.25, 0.25, 0.25], ["Si", "4b", 0.5, 0.5, 0.5]], "relaxed_in": "r²SCAN", "starting_structure": "a calculated one from the Open Quantum Materials Database"}, "values": {"band_gap_eV": 0.31, "gap_type": "indirect", "valence_top_at": "L", "conduction_bottom_at": "X", "least_direct_gap_eV": 0.97, "least_direct_gap_at": "X", "band_gap_with_spin_orbit_eV": 0.29, "least_direct_gap_with_spin_orbit_eV": 0.95}, "ground_state": {"method": "r²SCAN", "program": "dft", "energy_above_hull_meV_per_atom": 110, "band_gap_eV": 0.0, "magnetic_order": "none"}, "notes_on_the_results": {"notes": ["The remaining notes are on the crystal's structure and ground state.", "The crystal lies 110 meV per atom above another structure of this formula, one from our own calculations in space group Cmcm.", "The ground state's bands, in r²SCAN, touch or overlap only slightly, and that functional can close a real gap."]}, "run_times": {"this_property": ["HSE06 single point with band energies, 2 runs (3 atoms, 7×7×7 k-mesh, bands at 3 k-points): 9 to 10 s each on 16 vCPUs (AMD EPYC).", "r²SCAN+SOC single point with band energies (3 atoms, 9×9×9 k-mesh, with a search for the band edges over many further k-points): 19 s on 4 vCPUs (Intel Xeon).", "HSE06+SOC single point with band energies, 2 runs (3 atoms, 7×7×7 k-mesh): 43 s (bands at 3 k-points) and 44 s (bands at 2 k-points) on 16 vCPUs (AMD EPYC).", "Together these used 30 vCPU-minutes."]}}